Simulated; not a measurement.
{"formula": "Zn2Al2S5", "space_group": "P2_1", "property": "spin–orbit splittings at the band edges", "method": {"name": "r²SCAN with spin–orbit coupling", "program": "dft", "known_error": "In our tests on 11 semiconductors with no atom heavier than tellurium, r²SCAN's split-off energies were typically 5% under the measured ones (in Carrier and Wei, arXiv:cond-mat/0403409), while its gaps are usually too narrow, and its spin splittings have had only one test against measurement (Sakano et al., arXiv:1205.3005)."}, "notes": ["The bands, and so the gap, were made self-consistent with spin–orbit coupling, with no atom moved.", "The remaining notes are on the crystal's structure and ground state.", "The gap in r²SCAN is typically 20 to 30% too narrow, by our tests."], "caution": "Some of these results are doubtful; see the notes after them.", "values": {"r²SCAN_gap_without_the_coupling_eV": 3.71, "r²SCAN_gap_with_the_coupling_eV": 3.71, "valence_top_at": "Γ", "conduction_bottom_at": "Γ", "valence_spin_splitting_meV": 0, "valence_spin_splitting_coefficient_α_eV_Å": "under 0.05", "conduction_spin_splitting_meV": 0, "conduction_spin_splitting_coefficient_α_eV_Å": "under 0.05"}, "structure": {"cell": {"a": 6.508, "b": 6.148, "c": 9.895, "beta": 109.16}, "sites": [["Zn", "2a", 0.0304, 0, 0.3893], ["Zn", "2a", 0.2388, 0.9863, 0.8077], ["Al", "2a", 0.1614, 0.4996, -0.0001], ["Al", "2a", 0.3712, 0.4972, 0.3968], ["S", "2a", 0.0406, 0.6156, 0.4009], ["S", "2a", 0.1639, 0.1299, 0.0037], ["S", "2a", 0.2433, 0.6119, 0.8091], ["S", "2a", 0.3758, 0.1286, 0.4057], ["S", "2a", 0.4276, 0.6228, 0.1983]], "relaxed_in": "r²SCAN", "starting_structure": "a calculated one from the Materials Project"}, "ground_state": {"method": "r²SCAN", "program": "dft", "energy_above_hull_meV_per_atom": 15, "magnetic_order": "none"}, "notes_on_the_results": {"notes": ["Without the coupling, the valence edge at Γ has three levels within 119 meV. With it, the second pair of levels there lies 98 meV lower than the first, and the third 151 meV lower. The closest fit to one threefold level has a split-off energy of 67 meV. That doesn't count as a value, since without the coupling another level lies only 288 meV beyond them, and may be among those pairs.", "Without the coupling, the conduction edge isn't a threefold level that lies clear of the other bands, so it gets no split-off energy.", "Spins at the valence edge: the band's two branches lie within 1 meV of each other. Near Γ they have no splitting that is linear in k, or one with a coefficient under 0.05 eV Å. The fit gives about 0.041, which is too small to be resolved here.", "Spins at the conduction edge: the band's two branches lie within 1 meV of each other. Near Γ they have no splitting that is linear in k, or one with a coefficient under 0.05 eV Å."]}, "run_times": {"this_property": ["r²SCAN+SOC single point with band energies (18 atoms, 24 k-points, with a search for the band edges over many further k-points): 78 s on 16 vCPUs (AMD EPYC)."]}}